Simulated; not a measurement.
{"formula": "Hf3PdPt12", "space_group": "P4/mmm", "property": "optical response and colour of a metal", "method": {"name": "r²SCAN", "program": "dft", "known_error": "In our tests on 21 metals, its reflectance near 633 nm missed the measured one by 4 percentage points in the median, but by 19 to 28 in copper, TiN and AuAl₂, and in an earlier test by 38 in VN."}, "notes": ["The spectrum is that of independent particles, without local fields or spin–orbit coupling. The free electrons' damping isn't calculated, but taken as 0.1 eV. The transitions between bands are smeared by 0.1 eV, and their lifetimes, which would smooth peaks and dips, are left out.", "A reflectance is a flat surface's at normal incidence, and the colour is that of its mirror reflection in daylight. They and ε are means over polarisations. The film is free-standing and has that mean ε, and the sunlight is AM1.5G. The sphere is far smaller than the wavelength, and a value for a range is a mean over photon energy.", "The lowest plasmon is taken as the first energy at which ε₁ rises through zero with an ε₂ under 2, or under 5 if that zero is sharp."], "values": {"unscreened_plasma_energy_of_free_electrons_eV": 3.64, "least_unscreened_plasma_energy_over_polarisations_eV": 2.3, "polarisation_of_plasmon_and_onset": "across c", "lowest_plasmon_eV": null, "interband_onset_eV": null, "reflectance_percent": {"450 nm": 55, "550 nm": 58, "633 nm": 61, "650 nm": 61}, "permittivity_at_633_nm": {"ε1": 4.1, "ε2": 37}, "interband_ε2": {"0.5 eV": 54, "0.75 eV": 35, "1 eV": 32, "1.25 eV": 28, "1.5 eV": 26, "2 eV": 35, "3 eV": 20, "5 eV": 10}, "colour_CIELAB": {"L*": 81, "a*": 1, "b*": 3, "C*": 3}, "sunlight_absorbed_by_an_opaque_piece_percent": 41, "daylight_through_a_10_nm_film_percent": 14, "width_of_hyperbolic_range_eV": 0.0, "absorption_of_a_small_sphere_in_water_um2_per_um3": {"400 to 700 nm": 10, "700 to 1350 nm": 3.8}, "mean_interband_ε2_from_800_to_2500_nm": 33}, "structure": {"cell": {"a": 3.984, "c": 15.996}, "sites": [["Hf", "1a", 0, 0, 0], ["Hf", "2g", 0, 0, 0.2554], ["Pd", "1b", 0, 0, 0.5], ["Pt", "1c", 0.5, 0.5, 0], ["Pt", "1d", 0.5, 0.5, 0.5], ["Pt", "2h", 0.5, 0.5, 0.2495], ["Pt", "4i", 0, 0.5, 0.1251], ["Pt", "4i", 0, 0.5, 0.3744]], "relaxed_in": "r²SCAN", "starting_structure": "a guess, made by putting other elements into another crystal's structure, and relaxing or resizing it with learned potentials"}, "ground_state": {"method": "r²SCAN", "program": "dft", "energy_above_hull_meV_per_atom": 3, "magnetic_order": "none"}, "notes_on_the_results": {"notes": ["The free electrons' plasma energy is 3.64 eV (4.2 across c and 2.3 along c). The plasmon is given for light polarised across c, where the crystal conducts best. That polarisation's ε₁ first rises through zero at 0.95 eV, but with an ε₂ of 32 that is too damped to count as a plasmon. That polarisation has no plasmon up to 24 eV.", "Up to 8 eV, the mean ε₂ of the transitions between bands has a local peak of 38 at 1.8 eV. For light polarised across c, the ε₂ of the transitions between bands is already over 1 at 0.3 eV, the lowest energy that is looked at, so no onset is given.", "At 633 nm, depending on the polarisation, it reflects 59% across c and 66% along c, a contrast of 7 points.", "The absorption of a small sphere of it in water has no strong, clear peak between 0.5 and 5 eV, but rises to 50 μm² per μm³ by 5 eV. The sphere's plasmon needs ε₁ near −3.5 and a small ε₂.", "From 2.26 eV to 3.04 eV, ε₁ is negative for one polarisation and positive for another, and that is the widest of several such stretches. But to count as hyperbolic it has to be larger in size than ε₂ in both, and no such range is 0.05 eV wide. Within that stretch it comes nearest at 2.44 eV, where ε is 3.5 + 22i across c and −10 + 32i along c."]}, "run_times": {"this_property": ["r²SCAN single point with independent-particle optics (16 atoms, 256 k-points, 128-point k-mesh for the optics, 315 bands, k·p interpolation between the k-points): 9.2 min on 4 vCPUs (Intel Xeon)."]}}